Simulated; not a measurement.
{"formula": "MnNi3", "space_group": "Pm-3m", "property": "core-level shift in X-ray photoemission", "of": {"line": "Mn 2p", "reference": "ferromagnetic MnP, in space group 62"}, "method": {"name": "r²SCAN without spin–orbit coupling, with a core electron lifted to the Fermi level on one atom in a supercell of 64 atoms, and the valence electrons relaxed (ΔSCF). Our own script subtracts the reference crystal's result", "program": "VASP 6.6.1", "known_error": "Our only tests on magnets were ten lines of Fe, Co, Ni, NiO, Co₃Sn₂S₂, CuBi₂O₄ and VN (to which r²SCAN gives moments), of which divalent Cu's lay 1.5 eV below the measured one, and the others from 0.7 below to 0.4 above, while in ionic oxides without moments most lines were about 1 eV too high."}, "notes": ["A positive shift is a higher binding energy than the reference's. The initial-state part is from the level's depth in the ground state, and the screening part is positive where the hole is screened less well than in the reference. Satellites, vibrations and surfaces are left out.", "The level's depth is from the crystal's own cell, and the screening part from two runs of the supercell with the same settings, with the hole and without. There the hole's atom is a species of its own, and the others may have softer PAW files.", "The reference was calculated at its measured structure.", "The remaining notes are on the crystal's structure and ground state.", "r²SCAN can give a metal moments that are too large, or that the real one lacks, and can choose the wrong order."], "values": {"binding_energy_from_the_fermi_level_eV": 638.48, "binding_energy_shift_eV": -0.22, "initial_state_part_eV": -1.08, "screening_part_eV": 0.87, "counted_from": "the Fermi level", "reference_counted_from": "the Fermi level"}, "structure": {"cell": {"a": 3.549}, "sites": [["Mn", "1a", 0, 0, 0], ["Ni", "3c", 0, 0.5, 0.5]], "relaxed_in": "r²SCAN", "starting_structure": "a measured one from the Crystallography Open Database"}, "ground_state": {"method": "r²SCAN", "program": "our DFT code", "energy_above_hull_meV_per_atom": 0, "magnetic_order": "ferromagnetic"}, "notes_on_the_results": {"notes": ["The spins were started in the crystal's ferromagnetic order. The calculated moment on Mn, if it is real, would split the line into a multiplet. That is left out, since the level is averaged over both spins, so a spectrum's tallest peak may lie elsewhere. The hole changes its atom's valence moment from 3.6 to 3.1 μB. A real line then has satellites, and this is the energy of its best screened part.", "In the reference, the hole changes its atom's moment from 1.9 to 0.3 μB, which is part of the screening there."]}, "run_times": {"this_property": ["VASP, r²SCAN ground state with its core levels, 2 runs (spin-polarised): 1.8 min (4 atoms, 4,394 k-points) and 4.5 min (8 atoms, 896 k-points) on 16 vCPUs.", "VASP, r²SCAN ΔSCF core-level binding energy from a ground state and a core-hole run, 2 runs (spin-polarised): 30 min (64 atoms, 3×3×3 k-mesh) and 39 min (32 atoms, 4×4×4 k-mesh) on 16 vCPUs.", "Together these used 20 vCPU-hours.", "Its runs, timed or not, include those on its reference."]}}